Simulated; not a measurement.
{"formula": "CaB12H12", "space_group": "C2/c", "property": "point defect", "of": {"defect": "H vacancy", "site": ["H", "8f", 0.2297, 0.4575, 0.3987]}, "method": {"name": "r²SCAN supercell at one k-point, searched from several starting structures in PBEsol, corrected for its size, and set against HSE06's band edges", "program": "VASP 6.6.1, with our DFT code for the band edges and the permittivity, and pydefect 0.10.1 for the correction"}, "notes": ["Charges from +3 to −1 were calculated, in a supercell of 150 atoms whose images lie 12.1 Å apart. There, at one mean-value k-point, away from Γ, VASP relaxed ten defect structures with PBEsol, and then, with r²SCAN, the best at each charge that the defect held. A relaxation stops, often at its first step in the second functional, once it is predicted to gain under 4 meV more in the first or 8 meV in the second, and that gain is counted. One that runs out of steps may have up to 50 meV left. The size correction (after Kumagai and Oba) uses a static permittivity of 4.3 to 8.1 by axis. Of three sites it is on the one that is lowest at a charge of +1, by 0.04 and 0.06 eV in PBEsol. Its other charges were started only there, and on another site its levels may differ. Of the six sites that H has, only three were calculated.", "The remaining notes are on the crystal's structure and ground state.", "The gap in r²SCAN is typically 20 to 30% too narrow, by our tests."], "caution": "Some of these results are doubtful; see the notes after them.", "values": {"host_band_gap_eV": 6.38, "stable_charges": [1, 0, -1], "further_charges_may_be_stable": true, "transition_levels": [{"charges": "+1/0", "above_valence_band_eV": 2.61, "below_conduction_band_eV": 3.77}, {"charges": "0/-1", "above_valence_band_eV": 5.01, "below_conduction_band_eV": 1.37}], "formation_energy_with_fermi_level_at_valence_band_top_eV": {"+1": -0.91, "0": 1.7, "-1": 6.71}, "formation_energy_with_fermi_level_in_mid_gap_eV": 1.7, "growth_for_these_energies": {"chemical_potentials_from_elements_at_0_K_eV": {"H": -0.47}, "in_equilibrium_with": ["elemental B", "solid CaB₆ from the Materials Project"]}, "unpaired_electrons": {"+1": 0, "0": 1, "-1": 0}, "capture_of_a_carrier": {"charge_before": 1, "captures": "electron", "zero_phonon_line_eV": 3.77, "relaxation_energy_eV": 0.91, "mean_phonon_energy_meV": 87, "huang_rhys_factor": null, "classical_barrier_to_nonradiative_capture_eV": 2.25, "emission_peak_if_radiative_eV": 2.86, "emission_width_at_300_K_eV": 0.69}}, "structure": {"cell": {"a": 6.923, "b": 12.484, "c": 10.692, "beta": 90.61}, "sites": [["Ca", "4e", 0, 0.1703, 0.25], ["B", "8f", 0.0371, 0.163, 0.9066], ["B", "8f", 0.083, 0.0486, 0.8133], ["B", "8f", 0.0837, 0.2783, 0.8137], ["B", "8f", 0.1558, 0.2337, 0.6639], ["B", "8f", 0.1586, 0.0917, 0.6622], ["B", "8f", 0.2306, 0.163, 0.7995], ["H", "8f", 0.0679, 0.1628, 0.0167], ["H", "8f", 0.1055, 0.3378, 0.1625], ["H", "8f", 0.1448, 0.3599, 0.8573], ["H", "8f", 0.1481, 0.0309, 0.3612], ["H", "8f", 0.2297, 0.4575, 0.3987], ["H", "8f", 0.2347, 0.2155, 0.3988]], "relaxed_in": "r²SCAN", "starting_structure": "a calculated one from the Materials Project"}, "ground_state": {"method": "r²SCAN", "program": "our DFT code", "energy_above_hull_meV_per_atom": 0, "magnetic_order": "none"}, "notes_on_the_results": {"notes": ["Aligned by the mean electrostatic potential, HSE06's valence-band top lies 0.51 eV below r²SCAN's, and its conduction-band bottom 0.34 eV above r²SCAN's, whose gap is 5.53 eV with the supercell's settings. Unless it is said below, a deep level stays put while those edges move, so its depth changes by that edge's shift.", "At a charge of +1, its nearest B (at first 1.19 Å away) moves about 0.3 Å outwards. At a charge of 0, with one unpaired electron and 72% of the atoms' spin on one B, its nearest B (at first 1.19 Å away) moves about 0.15 Å outwards. At a charge of −1, its nearest B (at first 1.19 Å away) moves about 0.1 Å outwards.", "By these energies the crystal can't form from H₂ at 1000 K and 1 bar (−0.71 eV for H), so the growth that needs the least of that gas is taken, whether or not it is the best.", "At a charge of +1 the defect can capture an electron from the conduction-band bottom, which frees 3.77 eV. The atoms then move, by 4.7 amu^½ Å in mass-weighted distance, and give 0.91 eV to phonons, so the emission peaks at 2.86 eV. Of that relaxation, 0.26 eV is the correction for the cell's size, mostly for the ions' polarisation beyond it. The motion and its forces are only those within the cell. By the forces that set off that motion, the phonons' mean energy is 87 meV, and so the Huang–Rhys factor is 10. That makes the band 0.66 eV wide at half its height in the cold, and 0.69 eV at 300 K. The two states' parabolas cross 2.2 eV up, which is the classical barrier to capture without light. Any error in HSE06's gap passes into these energies. Stiff modes rule the phonons' mean energy, and far softer ones the atoms' motion, so that Huang–Rhys factor can't be trusted. In our tests in GaN, this method's emission peaks were 0.15 to 0.9 eV too low.", "A separate search, for the crystal's doping limits, found this defect lower, with a formation energy at the valence-band top of 6.45 eV at a charge of −1, though perhaps on another site. So a stable charge or a level may be missing or wrong here.", "With the Fermi level less than 0.91 eV above the valence-band top its energy is below zero, so it would form until it had pushed the Fermi level back.", "HSE06 often makes so wide a gap too narrow, by a few tenths of an eV or, in the widest, by over 2 eV, so levels may lie further from one edge or both than is given, and one just inside the true gap may be missed. The edges' error also passes into the formation energies of charged states, and of those with a shallow or localised carrier."], "on_the_method": {"known_error": "This sort of defect wasn't checked systematically, but donors' levels deeper than 0.1 eV were 0.4 eV from measured ones on average, and anion vacancies' 0.6 eV; formation energies were 0.5 eV off for Schottky and Frenkel pairs, nearly all in halides, and a like calculation of neutral oxygen vacancies was 0.8 eV off."}}, "run_times": {"this_property": ["Our DFT code, r²SCAN single point, 2 runs (50 atoms): 9 s (24 k-points) and 12 s (81 k-points) on 16 vCPUs (AMD EPYC).", "Our DFT code, HSE06 single point with band energies (50 atoms, 18 k-points, bands at 3 k-points): 2.2 min on 16 vCPUs (AMD EPYC).", "Our DFT code, r²SCAN single point with band energies (50 atoms, 48 k-points, bands at 4 k-points): 9 s on 16 vCPUs (AMD EPYC).", "Our DFT code, r²SCAN DFPT Γ-point phonons, permittivity and Born charges with their ground state (50 atoms, 24 k-points, further k-points of its own for the field's response): 82 s on 16 vCPUs (AMD EPYC).", "pydefect, finite-size charge corrections, 10 runs: 2 to 4 s each on 4 vCPUs (AMD EPYC), summing to 28 s.", "Its runs, timed or not, include those on the perfect crystal, and any on an element, but not those behind its hull of competing phases."]}}